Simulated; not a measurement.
{"formula": "Zr4Fe2Al5", "space_group": "P2/m", "property": "magnetic ground state among collinear orders", "method": {"name": "r²SCAN", "program": "dft", "known_error": "On metals of V to Ni other than oxides and halides in our tests, it told rightly whether a magnet has a net moment or is an antiferromagnet in 82 of 96, made strong magnets' net moments 14% too large on average, and gave moments to 13 of 22 that have no magnetic order. Its competing phases and elements may have used any of our builds. Put on one zero, their energies agreed within 0.13 meV per atom in nine of ten, but about one magnetic run in fifty ended in another state."}, "notes": ["The moments are spins alone, and a site's is that within a sphere whose radius is about 0.4 of its atom's shortest bond.", "A label such as Zr1 counts that element's sites, in the structure's order.", "The polarisation is averaged over about 0.1 eV.", "Moments that are too large can reverse the polarisation's sign, as they do in iron.", "r²SCAN puts the magnetic metals Cr, Fe and Co too low in energy beside many of their compounds, so one that has been made can seem unstable, most of all where that element is among its competing phases.", "In our tests r²SCAN made most magnetic metals' net moments too large, a few by over half. A weak moment can be several times too large, and even a large one may not be real."], "caution": "Some of these results are doubtful; see the notes after them.", "structure": {"cell": {"a": 7.028, "b": 3.25, "c": 8.761, "beta": 94.94}, "sites": [["Zr", "2m", 0.258, 0, 0.557], ["Zr", "2m", 0.3291, 0, 0.1364], ["Fe", "2n", 0.4339, 0.5, 0.3731], ["Al", "1b", 0, 0.5, 0], ["Al", "2n", 0.0525, 0.5, 0.3103], ["Al", "2n", 0.322, 0.5, 0.8467]], "relaxed_in": "r²SCAN", "starting_structure": "a calculated one from the Open Quantum Materials Database"}, "values": {"magnetic_order": "ferromagnetic", "kind_of_order_is_decided_in_this_method": true, "net_moment_μB_per_formula_unit": 2.89, "magnetisation_T": 0.17, "site_moments_μB": {"Zr1": -0.18, "Zr2": -0.14, "Fe": 2.07}, "spin_polarisation_at_fermi_level_percent": 13, "list_of_orders": [{"order": "parallel spins", "energy_meV_per_magnetic_atom": 0}, {"order": "spins opposed in none of the Fe–Fe pairs at 2.33 Å, none at 3.25 Å, half at 6.68 Å and none at 7.03 Å", "energy_meV_per_magnetic_atom": 4.1}, {"order": "spins opposed in none of the Fe–Fe pairs at 2.33 Å, none at 3.25 Å, half at 6.68 Å and all at 7.03 Å", "energy_meV_per_magnetic_atom": 11.5}, {"order": "spins opposed in none of the Fe–Fe pairs at 2.33 Å, none at 3.25 Å, all at 6.68 Å and all at 7.03 Å", "energy_meV_per_magnetic_atom": 17.4}, {"order": "spins opposed in all of the Fe–Fe pairs at 2.33 Å, none at 3.25 Å, none at 6.68 Å and all at 7.03 Å", "energy_meV_per_magnetic_atom": 192}]}, "ground_state": {"method": "r²SCAN", "program": "dft", "energy_above_hull_meV_per_atom": 168}, "notes_on_the_results": {"notes": ["By their coarse meshes of k-points, the list's energies can be several meV off.", "This is the lowest state found from 25 collinear starts. The list's distances and energies, per Fe, are from rougher runs with fewer k-points, on the structure relaxed from parallel spins. With the full k-points, and relaxed only where that promised a gain, the best other state lies 4.6 meV per Fe higher. The list leaves out further states, from +42 up."]}}